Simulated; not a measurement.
{"property": "capture of carriers at a defect's level", "host": "zinc-blende GaSb", "formula": "GaSb", "space_group": "F-43m", "defect": "O on a site of Sb", "symbol": "O_Sb", "level": "(+1/0)", "series": ["Capture at the levels of O_Sb in zinc-blende GaSb", "Capture at the (+1/0) level of O_Sb in zinc-blende GaSb, alone and with a neighbouring defect", "Capture at the (+1/0) level of defects on a site of Sb in zinc-blende GaSb", "Capture at the (+1/0) level of O on an anion's site, in several hosts"], "method": "Every value is calculated by DFT, and not measured, in our plane-wave PAW DFT code. Each is under its method's name: the screened hybrid HSE06; DD-r²SCAN, which is r²SCAN with a share of 1/ε∞ = 0.072 of unscreened exact exchange; the middle-range hybrid HISS; or plain r²SCAN, whose gap is too narrow. The cell has 216 sites, on r²SCAN's lattice, with one mean-value k-point and smooth cutoffs centred on 510 eV (HSE06 and HISS) and 540 eV (DD-r²SCAN and r²SCAN). The defect's runs and the band edges take large frozen cores for Sb. Each charge's start came from a search of many sites, shapes and spins in r²SCAN and HSE06. HSE06 relaxed those starts. To find two states that a downhill path joins, one charge's structure is then given the other charge and relaxed. Each method relaxed both states at those spins, and followed each along the line through the minima, with closed shells kept unpolarised. Lower electronic states were searched for at both minima's structures, and not at the other points. The points take a looser SCF tolerance than the default, which moved a test's energy by under 0.2 meV. Where the carrier leaves its orbital on the defect, the difference of the two curves is extended as a straight line. Levels have Kumagai and Oba's correction (Phys. Rev. B 89, 195205), and count from that method's own band edges. The ions beyond the cell are added, as a second vibration that a point charge displaces, to the relaxation energies, Huang–Rhys factors, light, barriers and cross-sections. Cross-sections follow Alkauskas, Yan and Van de Walle (Phys. Rev. B 90, 075202), on each method's anharmonic curves. All take HSE06's electron–phonon coupling with the bands within 26 meV of the edge, uncorrected for the cell's charge, and a point charge's Sommerfeld factor at HSE06's harmonic mean mass. That analysis is by our own code. There is no spin–orbit coupling, dispersion term, vibrational entropy or narrowing of the gap by vibrations.", "lab_check": {"result": "This kind missed most of the marks that were set before it was compared with measurements. Only its levels passed. The figures are HSE06's, mostly for Si, Ge and GaN, and no gate oxide or silicon nitride was checked.", "levels": "Passed in HSE06 and DD-r²SCAN, and missed in the other two. 55 of 57 were found, and missed by 0.13 eV on average (10% of the gap), and by up to 0.67. DD-r²SCAN's missed by 0.13, HISS's by 0.18 and r²SCAN's by 0.28. Differences within a host missed by 0.14 eV, which is 90% of their mean size, though those over 0.2 eV had the right sign in 93% of pairs. The only three in oxides (Ga₂O₃ and ZnO) were all about 0.4 eV too shallow (34 to 71% of their depth). HSE06's gaps of GaN and AlN are 8% too narrow, and the other hybrids' 5 to 16% too wide. Oxides' gaps may be further off.", "relaxation_energies": "Missed. 20 were too large by 0.17 eV on average (53% of the measured mean), as an offset and not a factor, and the other hybrids' were larger still. In GaN about 0.07 eV of that comes from how the measured ones are defined. Changes within a host were good to 28%, and those over 0.1 eV had the right sign in 96% of pairs. Ten phonon energies were 37% too low, largely as they leave out the ions beyond the cell.", "light": "Missed. All 16 energies were too low, by 0.45 eV on average (17%; DD-r²SCAN's missed by 12% and HISS's by 11%) and by up to 1.3 in ZnO, though changes over 0.2 eV within a host all had the right sign. Ten widths in GaN were within 11% on average, but their order was unreliable.", "cross_sections": "Missed badly. 30 of 44 got a value. The 16 that release under three times their relaxation energy were off by a median factor of 10, and by up to 10⁵. The other 14 were off by a median factor of about 6,000, and by up to 10¹⁰ or more, nearly all too low, as were all 7 at attractive centres.", "barriers": "Missed. The cross-sections' own had a value for only 11, which missed by 0.02 eV on average, or as much as their size. Of the 16 classical barriers on the curves, 8 were under 0.1 eV, and the rest were 0.12 to 2.3 eV. So a high barrier or a small cross-section here doesn't show that the real capture is slow."}, "known_error": "A random sample, of 69 levels of 25 defects, was repeated in HSE06 in a cell about twice as large, at one k-point. In gaps over 2 eV the levels moved by 0.3% of the gap on average, the relaxation energies by 1.5% of their mean and the barriers by 5% of theirs. In narrower gaps those were 1.3%, 7% and 27%, the last mostly in a few cases. Cross-sections typically moved under twofold, but at worst by over 10⁵ (in Ge). By the later, fuller set of those repeats, about one in nine distances between the minima, and one in seven Huang–Rhys factors, moved by 10% or more. Searching 26 crossings in all coordinates changed their barriers by about 20% of their mean, and lowered 5 by over 0.1 eV. In a small cell, VASP's HSE06 repeated 172 sums of the two relaxation energies to 0.3% of their mean in the wider gaps, and to 0.5% in the narrower. In one more it ended in another electronic state, and was 55% higher. A barrier that rests on an extended curve is rough. Searching 47 defects again, with three times the random moves, found a state that was over 0.1 eV lower at 5 of their 154 stable charges (3%), all in oxides.", "definitions": "Q is the mass-weighted distance along the straight line from the higher charge's minimum (x = 0) to the lower's (x = 1). A charge's relaxation energy is its energy at the other's structure above its own minimum. Its phonon energy is from the cell's curvature along Q about that minimum, and its Huang–Rhys factor counts the phonons in its relaxation. A barrier on the curves is the least classical energy at which the two states meet, with the carrier at its band's edge. Tunnelling or a crossing off the line can make a real activation energy far lower, and a repulsive centre's field adds to it. Marcus's is (released − λ)²/4λ, for the mean relaxation energy λ, where the two are within twofold. A capture is inverted if it releases more than the final charge's relaxation energy. Light's energies are vertical ones, between the level and that band's edge. They're given where they lie in the gap and both charges keep the carrier on the defect, and don't show that it glows. A width is at half height, for a Gaussian. It takes one vibration along the line for all those in the cell, and so is narrower than they would give wherever soft and stiff ones both take part. A cross-section is for direct capture by many phonons alone, into one final structure, and is the coefficient over √(3kT/m), with the density-of-states mass. It leaves out capture through excited or hydrogen-like states, other vibrations, Auger capture and light, so a real one can be far larger. The carrier is taken to be in its band, though many oxides trap holes by themselves. A host's atom between the sites, with an empty site beside it, has sometimes just swung aside by about 1 Å, with its bonds whole. A small v is a vacancy.", "notes_with_values_in_HSE06_unless_they_name_another_method": ["Some of these results are doubtful; see the notes after them."], "band_gap_eV": {"HSE06": 0.76, "DD-r²SCAN": 0.71, "HISS": 1.08, "r²SCAN": 0.42}, "level_above_valence_band_eV": {"HSE06": 0.54, "DD-r²SCAN": 0.43, "HISS": 0.69, "r²SCAN": 0.28}, "distance_between_the_minima_u½Å": {"HSE06": 5.67, "DD-r²SCAN": 5.43, "HISS": 5.38, "r²SCAN": 5.3}, "longest_move_of_an_atom_Å": {"HSE06": 0.61, "DD-r²SCAN": 0.59, "HISS": 0.58, "r²SCAN": 0.57}, "part_of_each_relaxation_energy_from_ions_beyond_the_cell_eV": 0.01, "states": [{"charge": 1, "net_spin_μB": 0, "structure_in_HSE06": "One O lies 0.65 Å from a 4-fold site of Sb, with 3 Ga at 2.02 Å.", "relaxation_energy_eV": {"HSE06": 0.39, "DD-r²SCAN": 0.35, "HISS": 0.44, "r²SCAN": 0.29}, "phonon_energy_meV": {"HSE06": 11, "DD-r²SCAN": 11, "HISS": 12, "r²SCAN": 10}, "Huang_Rhys_factor": {"HSE06": 36.0, "DD-r²SCAN": 33.0, "HISS": 37.0, "r²SCAN": 29.0}}, {"charge": 0, "net_spin_μB": 1, "structure_in_HSE06": "One O lies 0.70 Å from a 4-fold site of Sb, with 3 Ga at 2.00 to 2.01 Å.", "relaxation_energy_eV": {"HSE06": 0.17, "DD-r²SCAN": 0.19, "HISS": 0.2, "r²SCAN": 0.16}, "phonon_energy_meV": {"HSE06": 10, "DD-r²SCAN": 10, "HISS": 11, "r²SCAN": 9}, "Huang_Rhys_factor": {"HSE06": 17.0, "DD-r²SCAN": 18.0, "HISS": 18.0, "r²SCAN": 16.0}}], "electron_capture": {"reaction": "O_Sb(+1) + e⁻ → O_Sb(0)", "centre": "attractive", "energy_released_eV": {"HSE06": 0.23, "DD-r²SCAN": 0.27, "HISS": 0.39, "r²SCAN": 0.14}, "barrier_on_the_curves_eV": {"HSE06": 0.06, "DD-r²SCAN": 0.09, "HISS": "not found, as the level stops moving", "r²SCAN": 0.0}, "Marcus's_barrier_eV": {"DD-r²SCAN": 0.0, "r²SCAN": 0.01}, "emitted_light_eV": {"HSE06": 0.06, "DD-r²SCAN": 0.08, "HISS": 0.19}, "its_width_at_0_K_eV": {"HSE06": 0.05, "DD-r²SCAN": 0.05, "HISS": 0.05}, "absorbed_light_that_frees_the_carrier_eV": {"HSE06": 0.62, "DD-r²SCAN": 0.62, "HISS": 0.83}, "direct_multiphonon_cross_section_at_300_K_cm²": {"HSE06": 1.9e-13, "DD-r²SCAN": 7.3e-14, "r²SCAN": 5.1e-13}, "its_range_among_the_hybrids_in_decades": 0.4, "in_HSE06": {"coupling_eV_per_u½Å": 0.032, "coupling_taken_at": "O_Sb(0)", "Sommerfeld_factor_at_300_K": 2.4, "coefficient_at_300_K_cm³_per_s": 1.2e-05, "cross_section_cm²": {"150 K": 1.8e-13, "450 K": 2e-13}, "its_activation_energy_near_300_K_eV": 0.0}}, "hole_capture": {"reaction": "O_Sb(0) + h⁺ → O_Sb(+1)", "centre": "neutral", "energy_released_eV": {"HSE06": 0.54, "DD-r²SCAN": 0.43, "HISS": 0.69, "r²SCAN": 0.28}, "barrier_rests_on_an_extended_curve_in": "HSE06, DD-r²SCAN and HISS", "barrier_on_the_curves_eV": {"HSE06": 0.02, "DD-r²SCAN": 0.01, "HISS": 0.04, "r²SCAN": 0.0}, "Marcus's_barrier_eV": {"DD-r²SCAN": 0.02, "r²SCAN": 0.0}, "emitted_light_eV": {"HSE06": 0.15, "DD-r²SCAN": 0.08, "HISS": 0.25}, "its_width_at_0_K_eV": {"HISS": 0.16}, "absorbed_light_that_frees_the_carrier_eV": {"HSE06": 0.7, "DD-r²SCAN": 0.62, "HISS": 0.89}, "direct_multiphonon_cross_section_at_300_K_cm²": {"HSE06": 2.9e-15, "DD-r²SCAN": 4.2e-15, "HISS": 1.2e-15, "r²SCAN": 4e-15}, "its_range_among_the_hybrids_in_decades": 0.5, "in_HSE06": {"coupling_eV_per_u½Å": 0.0036, "coupling_taken_at": "O_Sb(+1)", "Sommerfeld_factor_at_300_K": 1.0, "coefficient_at_300_K_cm³_per_s": 5.1e-08, "cross_section_cm²": {"150 K": 3.1e-15, "450 K": 2.4e-15}, "its_activation_energy_near_300_K_eV": -0.01}}, "agreement_between_methods": {"the_level_lies": {"in the gap's upper half": "HSE06, DD-r²SCAN, HISS and r²SCAN"}, "the_lower_barrier_on_the_curves_is": {"neither, within 0.05 eV or both too high": "HSE06 and r²SCAN", "the hole's": "DD-r²SCAN"}, "the_electron's_capture_is": {"inverted": "HSE06, DD-r²SCAN and HISS", "not inverted": "r²SCAN"}, "the_hole's_capture_is": {"inverted": "HSE06, DD-r²SCAN and HISS", "not inverted": "r²SCAN"}, "range_of_λ_among_the_hybrids_as_percent_of_its_mean": 18}, "atoms_in_HSE06": {"orbital_that_takes_the_carrier": "By Löwdin's projections at x = 0.5 and one k-point, which can make like atoms differ, it has 30% on Ga4 (mostly p), 6% on Ga1 (mostly p) and 5% on Ga2 (mostly p), and 18% on the half of the atoms that is furthest from the defect.", "bonds_and_near_distances_that_change_most_Å_from_+1_to_0": ["Sb3–Ga4 2.603 → 2.663", "Sb1–Ga4 2.602 → 2.662", "Sb2–Ga4 2.602 → 2.661", "Sb3–Ga7 2.679 → 2.656", "Sb2–Ga6 2.679 → 2.657", "Sb1–Ga5 2.679 → 2.657"], "columns": "atom | place at x = 0, in Å from the defect's middle | move to x = 1, in Å | moments at x = 0 and 1, in μB | Bader charges likewise", "nearest_atoms": ["O1 | 0.00 0.00 0.00 | 0.03 0.02 0.03 | 0.00 0.04 | -1.30 -1.32", "Ga1 | -1.47 0.98 0.97 | -0.01 -0.02 -0.01 | 0.00 0.03 | 0.80 0.80", "Ga2 | 0.98 0.98 -1.47 | -0.01 -0.02 -0.02 | 0.00 0.03 | 0.80 0.80", "Ga3 | 0.98 -1.47 0.98 | -0.01 -0.02 -0.01 | 0.00 0.03 | 0.80 0.81", "Ga4 | -2.24 -2.23 -2.24 | 0.35 0.35 0.35 | 0.00 0.35 | 0.44 0.33", "Sb1 | -0.35 -3.50 -3.50 | -0.06 0.05 0.05 | 0.00 0.06 | -0.45 -0.44", "Sb2 | -3.50 -3.50 -0.35 | 0.05 0.05 -0.06 | 0.00 0.06 | -0.45 -0.44", "Sb3 | -3.51 -0.34 -3.51 | 0.05 -0.06 0.05 | 0.00 0.06 | -0.45 -0.45", "Ga5 | -1.95 -5.02 -5.02 | 0.02 0.03 0.03 | 0.00 0.02 | 0.44 0.44", "Ga6 | -5.03 -5.02 -1.95 | 0.03 0.03 0.02 | 0.00 0.02 | 0.44 0.44", "Ga7 | -5.03 -1.95 -5.03 | 0.03 0.01 0.03 | 0.00 0.02 | 0.44 0.45"]}, "curves_in_HSE06": {"columns": "x | Q in u½Å | the cell's energy in eV above its own minimum, of O_Sb(+1) | of O_Sb(0). Brackets mark a point that the curve leaves out, as one charge's electrons are changing their state there or before it, and a dash one that wasn't obtained.", "points": ["-1.97 | -11.15 | 1.888 | –", "-1.48 | -8.36 | 1.068 | (1.042)", "-0.98 | -5.58 | 0.465 | (0.672)", "-0.49 | -2.79 | 0.112 | 0.328", "0.00 | 0.00 | 0.000 | 0.160", "0.17 | 0.95 | 0.011 | 0.129", "0.33 | 1.89 | 0.045 | 0.100", "0.50 | 2.84 | 0.101 | 0.066", "0.67 | 3.78 | 0.177 | 0.034", "0.83 | 4.72 | 0.271 | 0.009", "1.00 | 5.67 | 0.381 | 0.000", "1.49 | 8.46 | (0.766) | 0.103", "1.98 | 11.25 | (1.149) | 0.416", "2.48 | 14.03 | – | 0.839", "2.97 | 16.82 | – | 1.366"]}, "host_crystal": {"primitive_cell_Å": ["3.0663 -3.0663 0.0000", "-3.0662 0.0000 -3.0659", "3.0663 3.0663 0.0000"], "supercell_matrix": [[3, 6, 3], [3, 0, 3], [3, 0, -3]], "nearest_image_Å": 18.4, "means_over_directions_in_HSE06": {"optical_permittivity": 13.98, "static_permittivity": 15.2, "mean_longitudinal_optical_phonon_meV": 29}, "masses_of_one_band_and_valley_in_HSE06": {"electron": {"density_of_states": 0.035, "harmonic_mean": 0.035}, "hole": {"density_of_states": 0.45, "harmonic_mean": 0.082}}}, "notes_on_the_results": {"notes_with_values_in_HSE06_unless_they_name_another_method": ["O_Sb(0) is never the lowest charge (a negative U), by at least 0.15 eV: +1 and -1 are equal at 0.38 eV from the valence band's edge.", "In HSE06 an atom moves by over 0.6 Å, so one straight vibration describes the change only roughly.", "In HISS the level stops moving along the line before it reaches the conduction band. An excited state, which an extended curve may follow, or other motions could still take it there, so this doesn't show that electrons are captured slowly.", "In this host bonds that should be equal can come out slightly unequal. "]}, "run_times": ["HSE06 relaxation and search for lower electronic states in our DFT code, 3 runs (216 atoms): 55 to 95 s each on one H100.", "HSE06 in our DFT code: both charges' relaxations, the points of both curves, and the searches for lower electronic states (216 atoms): 691 s on one H100.", "HSE06 relaxation of the perfect supercell, and band edges in the primitive cell, in our DFT code (216 atoms): 20 s on one H100.", "HSE06 electron–phonon couplings with the band edges in our DFT code (216 atoms): 697 s on one H100.", "DD-r²SCAN in our DFT code: both charges' relaxations, the points of both curves, and the searches for lower electronic states (216 atoms): 762 s on one H100.", "DD-r²SCAN relaxation of the perfect supercell, and band edges in the primitive cell, in our DFT code (216 atoms): 26 s on one H100.", "HISS in our DFT code: both charges' relaxations, the points of both curves, and the searches for lower electronic states (216 atoms): 669 s on one H100.", "HISS relaxation of the perfect supercell, and band edges in the primitive cell, in our DFT code (216 atoms): 45 s on one H100.", "r²SCAN in our DFT code: both charges' relaxations, the points of both curves, and the searches for lower electronic states (216 atoms): 5,125 s on 32 vCPUs (AMD EPYC 9755).", "r²SCAN relaxation of the perfect supercell, and band edges in the primitive cell, in our DFT code (216 atoms): 125 s on 32 vCPUs (AMD EPYC 9755)."]}